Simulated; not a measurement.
{"formula": "SrZnGa2", "space_group": "Pnma", "property": "relaxed structure and formation energy", "method": {"name": "r²SCAN", "program": "dft", "known_error": "On alloys and other crystals with few anions or none in our tests, it missed measured formation enthalpies by 0.05 eV per atom and volumes by 1.5% on average. Its competing phases and elements may have used any of our builds. Put on one zero, their energies agreed within 0.13 meV per atom in nine of ten, but about one magnetic run in fifty ended in another state."}, "notes": ["A learned potential took the relaxation's first steps, and DFT finished it. No distortion of lower symmetry was looked for, except any that an order of spins or orbitals brings, so the crystal may be unstable against one.", "The hull is built from a list of measured and predicted phases of these elements, in the same method. Most of those were relaxed by a learned potential and then loosely by DFT, which in a few left the potential's cell as it was.", "The states at the Fermi level are averaged over about 0.1 eV.", "A label such as Sr1 counts that element's sites, in the structure's order.", "The formation energy is relative to fcc Sr (ferromagnetic in r²SCAN, unlike the real metal; the moments lower that metal by about 8 meV per Sr atom), hcp Zn and α-Ga.", "Our list of phases has no other structure of this formula, so none was compared."], "structure": {"cell": {"a": 14.776, "b": 4.298, "c": 11.248}, "sites": [["Sr", "4c", 0.0516, 0.25, 0.2434], ["Sr", "4c", 0.2965, 0.25, 0.0185], ["Zn", "4c", 0.05, 0.25, 0.9493], ["Zn", "4c", 0.3012, 0.25, 0.316], ["Ga", "4c", 0.0211, 0.25, 0.5448], ["Ga", "4c", 0.1129, 0.25, 0.736], ["Ga", "4c", 0.2828, 0.25, 0.728], ["Ga", "4c", 0.3726, 0.25, 0.5296]], "relaxed_in": "r²SCAN", "before_relaxation": {"source": "a calculated one from the Alexandria database", "space_group": "Pnma", "cell": {"a": 14.89, "b": 4.346, "c": 11.366}, "sites": [["Sr", "4c", 0.0501, 0.25, 0.2432], ["Sr", "4c", 0.297, 0.25, 0.0203], ["Zn", "4c", 0.0501, 0.25, 0.9492], ["Zn", "4c", 0.2983, 0.25, 0.3179], ["Ga", "4c", 0.022, 0.25, 0.545], ["Ga", "4c", 0.1143, 0.25, 0.7364], ["Ga", "4c", 0.2861, 0.25, 0.7307], ["Ga", "4c", 0.3718, 0.25, 0.5293]]}}, "values": {"formation_energy_eV_per_atom": -0.443, "energy_above_hull_meV_per_atom": 45, "cohesive_energy_eV_per_atom": 2.68, "band_gap_eV": 0.0, "states_at_fermi_level_per_eV_per_atom": 0.37, "unenhanced_sommerfeld_coefficient_mJ_per_K2_per_mol_of_atoms": 0.88, "density_g_per_cm3": 5.44, "volume_Å3_per_atom": 22.32, "magnetic_order": "none", "dimensions_of_bonding": 3, "is_polar": false, "nearest_neighbours_Å": {"Ga–Ga": 2.45, "Zn–Ga": 2.57, "Sr–Ga": 3.25}, "neighbours": {"Sr1": "9 Ga at 3.25 to 3.42 Å and 5 Zn at 3.31 to 3.78 Å", "Sr2": "10 Ga at 3.27 to 3.52 Å and 4 Zn (1 at 3.35, 2 at 3.45 and 1 at 3.72 Å)", "Zn1": "4 Ga (1 at 2.57, 2 at 2.60 and 1 at 2.63 Å), 2 Zn at 2.85 Å and 4 Sr (1 at 3.31, 2 at 3.40 and 1 at 3.72 Å) [2 more Zn at 3.42 Å]", "Zn2": "5 Ga (1 at 2.62, 2 at 2.65 and 2 at 2.67 Å), 5 Sr at 3.35 to 3.78 Å and 2 Zn at 3.42 Å", "Ga1": "3 Ga (2 at 2.45 and 1 at 2.54 Å) and 6 Sr at 3.38 to 3.46 Å", "Ga2": "2 Ga at 2.51 and 2.54 Å, 3 Zn (1 at 2.57 and 2 at 2.65 Å) and 4 Sr (2 at 3.25 and 2 at 3.52 Å)", "Ga3": "2 Ga at 2.51 and 2.60 Å, 2 Zn at 2.67 Å and 5 Sr (2 at 3.26, 1 at 3.27 and 2 at 3.40 Å)", "Ga4": "1 Ga at 2.60 Å, 4 Zn (2 at 2.60, 1 at 2.62 and 1 at 2.63 Å) and 4 Sr (2 at 3.30 and 2 at 3.41 Å)"}, "lowest_mixture_of_other_formulas": [{"formula": "SrZn2Ga2", "space_group": "I4/mmm", "share_of_atoms": 0.625, "formation_energy_eV_per_atom": -0.419, "structure_is_by_analogy": true}, {"formula": "SrGa2", "space_group": "P6/mmm", "share_of_atoms": 0.375, "formation_energy_eV_per_atom": -0.602, "structure_is_from": "the Materials Project"}], "energy_above_that_mixture_meV_per_atom": 45}, "notes_on_the_results": {"notes": ["No moments survive from a start with parallel spins."]}, "run_times": {"relaxation_and_ground_state": ["The learned potential PET-MAD, first guess at the structure, which DFT may not use (32 atoms): 13 s on 4 vCPUs (AMD EPYC).", "r²SCAN single point (32 atoms, 12 k-points, spin-polarised): 55 s on 4 vCPUs (Intel Xeon).", "r²SCAN single point, 3 runs (32 atoms): from 12 s (48 k-points, spin-polarised, light settings) to 39 s (144 k-points) on 16 vCPUs, summing to 68 s.", "r²SCAN relaxation (32 atoms, 60 k-points, 4 steps): 24 s on 16 vCPUs (Intel Xeon).", "r²SCAN single point with band energies (32 atoms, 72 k-points, bands at 85 k-points): 69 s on 16 vCPUs (Intel Xeon).", "Together these used 47 vCPU-minutes."]}}